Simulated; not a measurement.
{"formula": "RbAcNb2O7", "space_group": "P4/mmm", "property": "electric field gradients and quadrupole couplings", "method": {"name": "r²SCAN", "program": "dft", "known_error": "In our tests on 74 crystals, 83 quadrupole couplings of various elements lay typically 10% from the measured ones, and within 25% four times in five, though small ones can be far off."}, "notes": ["The gradients are for atoms at rest. Vzz is the tensor's principal value of largest size. A coupling is the size of eQVzz/h, for the isotope's tabulated quadrupole moment Q (Stone, IAEA, INDC(NDS)-0833, 2021). A site's number counts its element's sites in the structure's order.", "We haven't compared a gradient at Ac with measurement, so the known error doesn't cover it.", "The values leave out spin–orbit coupling.", "The remaining notes are on the crystal's structure and ground state.", "The gap in r²SCAN is typically 20 to 30% too narrow, by our tests.", "With spin–orbit coupling a gap in r²SCAN is usually too narrow, so it needn't be nearer the real one than the gap without."], "caution": "Some of these results are doubtful; see the notes after them.", "structure": {"cell": {"a": 3.904, "c": 11.283}, "sites": [["Rb", "1a", 0, 0, 0], ["Ac", "1b", 0, 0, 0.5], ["Nb", "2h", 0.5, 0.5, 0.2907], ["O", "1d", 0.5, 0.5, 0.5], ["O", "2h", 0.5, 0.5, 0.134], ["O", "4i", 0, 0.5, 0.3276]], "relaxed_in": "r²SCAN", "starting_structure": "a calculated one from the Alexandria database"}, "values": {"sites": {"Rb": {"Vzz_1e21_V_per_m2": 1.83, "asymmetry": 0.0, "isotope": "87Rb", "quadrupole_coupling_size_MHz": 5.9, "highest_NQR_line_MHz": 2.95}, "Ac": {"Vzz_1e21_V_per_m2": 9.69, "asymmetry": 0.0}, "Nb": {"Vzz_1e21_V_per_m2": -1.63, "asymmetry": 0.0, "Vzz_axis": "along c (towards a neighbouring O)", "isotope": "93Nb", "quadrupole_coupling_size_MHz": 12.6, "highest_NQR_line_MHz": 2.1}, "O1": {"Vzz_1e21_V_per_m2": 1.21, "asymmetry": 0.0, "isotope": "17O", "quadrupole_coupling_size_MHz": 0.748, "highest_NQR_line_MHz": 0.225}, "O2": {"Vzz_1e21_V_per_m2": -4.14, "asymmetry": 0.0, "isotope": "17O", "quadrupole_coupling_size_MHz": 2.56, "highest_NQR_line_MHz": 0.769}, "O3": {"Vzz_1e21_V_per_m2": -2.67, "asymmetry": 0.91, "isotope": "17O", "quadrupole_coupling_size_MHz": 1.65, "highest_NQR_line_MHz": 0.443}}}, "ground_state": {"method": "r²SCAN", "program": "dft", "energy_above_hull_meV_per_atom": 3, "magnetic_order": "none"}, "notes_on_the_results": {"notes": ["By Löwdin's projections, Nb's d orbitals hold 3.06 electrons, and dxy + dx²−y² − (dxz + dyz)/2 − dz² is −0.24, with z along the axis of Vzz. These counts move charge from anions to cations, so they compare only between sites with like neighbours, and to about 0.03 electron. A positive imbalance makes Vzz more positive, but uneven p orbitals, which aren't counted, often outweigh it.", "Where the asymmetry is near 1, Vzz's sign and axis say little."]}, "run_times": {"this_property": ["r²SCAN single point with electric field gradients (11 atoms, 256 k-points): 28 s on 4 vCPUs (Intel Xeon).", "r²SCAN single point (11 atoms, 256 k-points): 22 s on 4 vCPUs (Intel Xeon).", "Together these used 3.3 vCPU-minutes."]}}